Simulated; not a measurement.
{"formula": "AgCd2GaS4", "space_group": "I-42m", "property": "band gap", "method": {"name": "HSE06, without phonons or spin–orbit coupling, but for the values that name the coupling", "program": "dft", "known_error": "In our tests on 80 compounds of Cu or Ag, HSE06 missed the measured gap by 0.35 eV on average, and was usually too narrow."}, "structure": {"cell": {"a": 5.829, "c": 11.036}, "sites": [["Ag", "2a", 0, 0, 0], ["Cd", "4d", 0, 0.5, 0.25], ["Ga", "2b", 0, 0, 0.5], ["S", "8i", 0.2292, 0.2292, 0.3834]], "relaxed_in": "r²SCAN", "starting_structure": "a calculated one from the Alexandria database"}, "values": {"band_gap_eV": 2.1, "gap_type": "direct", "valence_top_at": "Γ", "conduction_bottom_at": "Γ", "least_direct_gap_eV": 2.1, "band_gap_with_spin_orbit_eV": 2.09}, "measured": ["Measured on Cd2GaAgS4 (Pmn21): band gap 2.15 eV (300 K).", "Measured on Cd2GaAgS4 (Pmn21): band gap 2.28 eV (single crystal, 297 K, optical absorption edge).", "Measured on AgCd2GaS4 (orthorhombic, Pmn21): optical gap 2.15 eV (300 K)."], "ground_state": {"method": "r²SCAN", "program": "dft", "energy_above_hull_meV_per_atom": 1, "band_gap_eV": 1.45, "magnetic_order": "none"}, "notes_on_the_results": {"notes": ["The gap with spin–orbit coupling is HSE06's, less the 0.01 eV that the coupling takes from the gap in r²SCAN on this structure."]}, "run_times": {"this_property": ["HSE06 single point with band energies (8 atoms, 75 k-points, bands at 2 k-points): 23 s on 16 vCPUs (AMD EPYC).", "r²SCAN+SOC single point with band energies (8 atoms, 75 k-points, with a search for the band edges over many further k-points): 21 s on 16 vCPUs (AMD EPYC).", "Together these used 12 vCPU-minutes.", "Of these, the runs added for a study of the band edges with spin–orbit coupling (methods run: r²SCAN+SOC) used 5.6 vCPU-minutes.", "A calculation may also rest on runs that weren't added for it."]}}